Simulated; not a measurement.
{"fragment": "Co", "formula": "Co", "covered_by": "O*, 9 in the cell, or 8.1 a nm²", "face": "CoSi₂(111)", "about": "Part of a network of reactions for the thermal atomic layer deposition of CoSi2 on itself. The slab was cut from the crystal at rev-vdW-DF2's lattice (a = 5.349 Å), and is 10.7 Å thick, with its lowest 50% of atoms held and Si outermost. In rev-vdW-DF2 it had the lowest surface energy of 18 endings of 9 low-index faces that aren't polar, each in its smallest cell, at chemical potentials midway between those of the film's equilibria with its two neighbouring solids. In rev-vdW-DF2's tests of this slab with Cl, CO and an adatom, a finer k-mesh than the energies' moved an energy of adsorption by up to 0.02 eV (1.6%), a wider cell (where the site was the same) by 0.01 eV (1.2%), and more held layers by 0.09 eV (7.5%), where the percentages are of those energies' mean size.", "method": "Plane-wave PAW DFT in our DFT code. rev-vdW-DF2 made the structures and vibrations, from starts that learned potentials proposed, and r²SCAN+rVV10, optB88-vdW and RPBE are single points on those structures. optB88-vdW is close kin to rev-vdW-DF2, so their agreement shows little. RPBE has no dispersion, so it binds large fragments too weakly, to the slab and to each other. A star marks what is adsorbed. Energies are electronic, with no zero-point energy unless they say so. PET-MAD ran with D3 dispersion. The slab is Co36Si72, with its lowest 54 atoms held, in a cell of 1.12 nm² by 25 Å, with a dipole correction. Its k-mesh is 2×2 shifted for structures and 3×3 shifted for energies, which are extrapolated from a Gaussian smearing of 0.2 eV. Each energy had a search for lower electronic states. rev-vdW-DF2's also tested for a magnet, and the other methods have spin only where it found one. In a bond or a structure the slab's atoms are marked (s) and the layer's (l), and z is from the slab's highest atom under the layer alone. Atoms count as bonded within 1.22 times the sum of their covalent radii plus 0.1 Å, and hollows of different stacking aren't told apart. Wavenumbers are with the slab held still, so by the reduced mass the stretch of a bond to one of its atoms is too low, by up to about half where that atom is much the lighter. The layer is held still too, so the stretch of a heavy atom's bond to one of its light atoms can be several times too low. The layer's copies are spectators, and whatever the equation names is added to them. Every structure has that same count, which stay whole on the slab but are arranged anew, and its energy is taken against the layer alone, as its own search arranged it, which needn't be the lowest way. What is added can squeeze the spectators into the rest of a small cell, which can cost more than on a wide face at this coverage. Only a metal atom that is added, bare or in a complex, may bond to spectators, and not if one of its ligands is their like. Any other bond to one counts as another species, and so as another step. Whether such a layer would form, or last at a process's temperature, isn't tested here.", "the_layer_alone_in_rev-vdW-DF2": {"copies_by_their_bonds": {"O to 1 Co and 1 Si": 4, "O to 1 Co and 2 Si": 3, "O to 2 Si": 2}, "it_rebuilds_the_face": "It moves atoms of the slab by up to about 1.4 Å."}, "known_errors": ["Against 9 binding energies of H, O and small molecules on Ru, Rh and Ir, derived from measurements, the mean absolute error was 0.33 eV (29% of the mean size) in rev-vdW-DF2, 0.49 (43%) in r²SCAN+rVV10, 0.33 (29%) in optB88-vdW and 0.29 (25%) in RPBE. In rev-vdW-DF2, all of them were too strong. RPBE's error is mostly that of NH₃ and two alkanes, which it binds too weakly or not at all. In rev-vdW-DF2, 7 differences between them of over 0.2 eV (0.61 on average) were 25% off, and 100% had the right sign. So rev-vdW-DF2 missed our pass mark (0.2 eV and 25%, with differences under 50% off and 85% right in sign). Trends between faces are barely tested. No measured case had a halogen, a precursor or a large ligand, or was on Mo or a compound.", "That check is of clean faces. Among spectators only two values were checked, water's binding among O on Ru and CO's barrier to burning among O on Rh (with 0.44 of a layer, against the measured 0.5), and the mean absolute error was 0.18 eV (20% of the mean size) in rev-vdW-DF2, 0.33 (37%) in r²SCAN+rVV10, 0.18 (21%) in optB88-vdW and 0.27 (30%) in RPBE. These are too few for a pass.", "A lower arrangement may exist. A fragment that is no step's reactant has seldom had such a start.", "Of 161 random states and tops on covered faces, a search twice as long from another seed found one lower by over 0.1 eV for 29 (18%), by 1.12 eV at most, and only a higher one for 25. It found one for 1 of the 2 that had none.", "In 14 random cases with no spin in the narrower cells, VASP's r²SCAN+rVV10 gave the saddles' heights over their two ends within 0.008 eV of this program's on average (1.0% of their mean size), and 0.04 eV at worst."], "search": "The learned potential PET-MAD relaxed 65 starts, and then 64 changes to the lowest. Some were set aside, as one of the slab's atoms left its site (9 starts). Another learned potential relaxed the lowest again. DFT relaxed 6 of the proposed structures.", "reaction": "Co(solid) → Co*", "its_energy_eV": {"covered": {"r²SCAN+rVV10": -0.58, "optB88-vdW": -0.79, "RPBE": -0.85, "signs": "agree"}, "clean": {"rev-vdW-DF2": -0.24, "r²SCAN+rVV10": -0.29, "optB88-vdW": -0.21, "RPBE": -0.38}}, "rise_from_the_clean_face_eV": {"r²SCAN+rVV10": -0.3, "optB88-vdW": -0.58, "RPBE": -0.47, "signs": "agree"}, "in_rev-vdW-DF2": {"bonded": "Co to 2 Co and 4 Si", "bonded_on_the_clean_face": "Co to 3 Co and 4 Si", "bonds_to_the_slab_Å": {"Co1–Si(s)": [2.11, 2.19, 2.25, 2.29], "Co1–Co(s)": [2.7, 2.71]}, "bader_charge_e": -0.52, "work_function_eV": {"the_layer_alone": 5.81, "with_it": 5.79}, "wavenumbers_cm-1": "200 248 271", "to_the_nearest_spectators_Å": ["Co1–O(l) 3.59", "Co1–O(l) 3.77", "Co1–O(l) 3.78"], "structure_Å": "Co1 0.00 0.00 -0.26; Si(s) 0.49 -0.01 -2.31; Co(s) 2.23 -1.13 -1.30; Co(s) 0.18 2.50 -1.28; Si(s) 0.11 -2.22 -0.62; Si(s) -1.67 1.40 -0.46; Si(s) 1.91 1.26 -0.38; O(l) 2.71 2.08 0.86; O(l) 3.30 -1.75 0.25; O(l) -2.81 2.47 0.27"}, "notes_on_the_results": {"doubts": ["Co*, with the layer, moves an atom of the slab by about 1.78 Å, so it doesn't simply lie on the face as that was cut."]}, "run_times": ["a search for a fragment's layers with the learned potential PET-MAD (126 atoms): 4,763 s on 16 vCPUs (AMD EPYC).", "anneals by molecular dynamics, and relaxations with a learned potential, and not DFT (117 atoms): 65 s on one shared H100.", "relaxations with a learned potential, and not DFT, 2 runs (117 to 118 atoms): 2 s each on one shared H100.", "rev-vdW-DF2 relaxation of a slab in our DFT code, 11 runs (117 to 118 atoms): 71 to 368 s each on 16 vCPUs (AMD EPYC, Intel Xeon).", "rev-vdW-DF2 single point on a slab in our DFT code, with a search for lower electronic states, 5 runs (117 to 118 atoms): 34 to 1,376 s each on 16 vCPUs (AMD EPYC, Intel Xeon).", "a search for a fragment's poses with the learned potential PET-MAD (109 atoms): 105 s on 16 vCPUs (AMD EPYC).", "a search for a fragment's poses among spectators with the learned potential PET-MAD (118 atoms): 703 s on 16 vCPUs (AMD EPYC).", "r²SCAN+rVV10 single point on a slab in our DFT code, with a search for lower electronic states, 3 runs (117 to 118 atoms): 179 to 299 s each on 16 vCPUs (AMD EPYC, Intel Xeon).", "optB88-vdW single point on a slab in our DFT code, with a search for lower electronic states, 3 runs (117 to 118 atoms): 68 to 163 s each on 16 vCPUs (AMD EPYC, Intel Xeon).", "RPBE single point on a slab in our DFT code, with a search for lower electronic states, 3 runs (117 to 118 atoms): 33 to 58 s each on 16 vCPUs (AMD EPYC).", "rev-vdW-DF2 single point on a slab in our DFT code, with a search for lower electronic states (118 atoms): 435 s on 32 vCPUs (Intel Xeon).", "rev-vdW-DF2 force constants of an adsorbate by finite differences in our DFT code (118 atoms): 165 s on 16 vCPUs (AMD EPYC)."]}